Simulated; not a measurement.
{"formula": "Sr2RhRuO8", "space_group": "P1", "property": "Bader charges", "method": {"name": "r²SCAN, with Bader's analysis of the density", "program": "our DFT code", "known_error": "In our tests on over 100 crystals, our DFT code's and VASP's mean charges of an element differed by 0.01 e in the median, and by about 0.3 e at most, in perchlorates, where our DFT code's match a calculation with all the electrons."}, "notes": ["Sites are numbered by element in the order of the structure's list, and are given only where an element's atoms differ by 0.05 e or more.", "A Bader charge is not an oxidation state: in a salt it's usually smaller, and in an alloy it also counts how the atoms share the space.", "Our own script averages the atoms' charges, and gives any maximum of the density on a bond between two like atoms of a non-metal or metalloid to those atoms.", "The remaining notes are on the crystal's structure and ground state.", "The ground state leaves out spin–orbit coupling, which is strong on Rh and Ru, and can change or remove the moments, and with them the order and any gap.", "r²SCAN can choose the wrong magnetic order, or give one to a crystal that really has none."], "caution": "The crystal's structure or ground state is in some doubt; see the notes after the results.", "structure": {"cell": {"a": 5.275, "b": 5.995, "c": 6.172, "alpha": 76.57, "beta": 68.54, "gamma": 75.9}, "sites": [["Sr", "1a", 0, 0, 0], ["Sr", "1a", 0.2584, 0.3503, 0.3197], ["Rh", "1a", 0.6307, 0.1909, 0.656], ["Ru", "1a", 0.6192, 0.6839, 0.6522], ["O", "1a", 0.3992, 0.5248, 0.5922], ["O", "1a", 0.4082, 0.1596, 0.9731], ["O", "1a", 0.4079, 0.9822, 0.6015], ["O", "1a", 0.4633, 0.6384, 0.9607], ["O", "1a", 0.8001, 0.234, 0.3279], ["O", "1a", 0.8384, 0.8858, 0.7083], ["O", "1a", 0.8665, 0.3596, 0.7115], ["O", "1a", 0.8716, 0.6943, 0.3662]], "relaxed_in": "r²SCAN", "starting_structure": "a calculated one from the Alexandria database"}, "values": {"mean_charges_e": {"Sr": 1.67, "Rh": 1.76, "Ru": 2.36, "O": -0.93}, "charges_of_unlike_sites_e": {"O1": -0.86, "O2": -1.01, "O3": -0.96, "O4": -0.83, "O5": -0.99, "O6": -0.9, "O7": -1.0, "O8": -0.89}, "mean_basin_volumes_Å3": {"Sr": 17.1, "Rh": 10.2, "Ru": 9.2, "O": 14.8}}, "ground_state": {"method": "r²SCAN", "program": "our DFT code", "energy_above_hull_meV_per_atom": 117, "magnetic_order": "antiferromagnetic"}, "notes_on_the_results": {"notes": ["The remaining notes are on the crystal's structure and ground state.", "The crystal's relaxation began in space group P-1 with 12 atoms in the primitive cell, and didn't keep that symmetry.", "Against the structure on which the magnetic orders were first compared, the lowest one's relaxation strains the crystal by up to 1.7% and shifts atoms by up to 0.24 Å.", "Without a U, the gap in r²SCAN of a compound with moments on an open d shell can be several times too narrow."]}, "run_times": {"this_property": ["Our DFT code, r²SCAN single point with Bader charges (24 atoms, 112 k-points, spin-polarised): 69 s on 16 vCPUs (AMD EPYC)."]}}